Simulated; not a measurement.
{"formula": "BaFeSi4O10", "space_group": "P4/ncc", "property": "pair of antisites", "of": {"defect": "two of Ba, Fe and Si on each other's sites", "charge": 0}, "method": {"name": "r²SCAN+U (U = 2.5 eV on Fe) supercell, relaxed in a fixed cell", "program": "dft", "known_error": "It wasn't checked against measurement; in our tests larger cells changed it by up to 0.52 eV, and may change it by more where the two atoms aren't neighbours or leave their sites."}, "notes": ["Only the neutral defect was calculated, though in a crystal with a gap a charged one may cost less.", "The remaining notes are on the crystal's structure and ground state.", "In our tests on oxides, the gap in r²SCAN with a U missed measured ones by 0.5 eV on average, and was about as often too wide as too narrow.", "r²SCAN+U can choose the wrong magnetic order, or give one to a crystal that really has none."], "caution": "The crystal's structure or ground state is in some doubt; see the notes after the results.", "structure": {"origin_choice": 2, "cell": {"a": 7.553, "c": 16.181}, "sites": [["Ba", "4b", 0.75, 0.25, 0], ["Fe", "4c", 0.25, 0.25, 0.0926], ["Si", "16g", 0.0174, 0.0666, 0.3456], ["O", "8f", 0.529, 0.471, 0.25], ["O", "16g", 0.0035, 0.2204, 0.863], ["O", "16g", 0.0236, 0.1134, 0.0902]], "relaxed_in": "r²SCAN+U (U = 2.5 eV on Fe)", "starting_structure": "a measured one from the Crystallography Open Database"}, "values": {"energy_to_exchange_two_nearby_atoms_eV": null}, "ground_state": {"method": "r²SCAN+U", "program": "dft", "energy_above_hull_meV_per_atom": 0, "magnetic_order": "ferromagnetic", "kind_of_order_is_decided_in_this_method": false}, "notes_on_the_results": {"notes": ["Its energy isn't settled. Of the 66 atoms over 5.0 Å away, it moves 1 by more than the 0.5 Å that is allowed. The largest such move is O's 0.70 Å, so the supercell may be too small for it, or the crystal unstable. In a supercell of 128 atoms that repeats every 10.7 Å, the calculation gave 2.23 eV for the exchange of Ba–Fe (4.06 Å). The cell's net moment changed by −8.00 μB. A lone swap's energy in this crystal may be very different, so nothing here counts as a value. A learned potential (PET-OMat) finds the crystal itself ready to distort, which may be its own error, so DFT started from the undistorted crystal. Other minima weren't looked for, and one may be lower.", "The remaining notes are on the crystal's structure and ground state.", "The magnetic order is undecided, since the lowest states are too close to rank with confidence.", "The gap depends on the order: in r²SCAN+U and on the same k-points, another state, with opposed spins and no net moment, has a gap that is 0.17 eV wider."]}, "run_times": {"this_property": ["The learned potential PET-OMat, relaxations of a supercell with an antisite pair (128 atoms, 4 defect positions): 3.8 min on 16 vCPUs (AMD EPYC).", "r²SCAN+U relaxation in a fixed cell, 7 runs (128 atoms, 4 k-points, spin-polarised): from 2.1 min (5 steps) to 12 min (37 steps) on 16 vCPUs (AMD EPYC), summing to 39 min.", "r²SCAN+U single point, 6 runs (spin-polarised): from 16 s (64 atoms, 8 k-points) to 2.1 min (128 atoms, 8 k-points) on 16 vCPUs (AMD EPYC), summing to 7.4 min.", "Together these used 13 vCPU-hours.", "Its runs, timed or not, include those on the perfect crystal."]}}